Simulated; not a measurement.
{"formula": "K2FeCl2F2", "space_group": "C2/m", "property": "electric field gradients and quadrupole couplings", "method": {"name": "r²SCAN+U (U = 2.5 eV on Fe)", "program": "dft", "known_error": "In our tests on 74 crystals, none a known magnet or with a U, 83 quadrupole couplings lay typically 10% from the measured ones, but small ones can be far off, and in four salts with nearly degenerate d orbitals Fe's Mössbauer splittings were mostly 1.6 to 3 times too large."}, "notes": ["The gradients are for atoms at rest. Vzz is the tensor's principal value of largest size. A coupling is the size of eQVzz/h, for the isotope's tabulated quadrupole moment Q (Stone, IAEA, INDC(NDS)-0833, 2021).", "The gradients are those of the magnetic state, whose order, uneven filling of the orbitals or slight distortion can give a site a gradient or an asymmetry that the structure's symmetry forbids. Where it makes a site's atoms differ, the largest is given. An NQR line leaves out the hyperfine field of that order, which would split it.", "The remaining notes are on the crystal's structure and ground state.", "In our tests on five chlorides and bromides, the gap in r²SCAN with a U was up to 1.5 eV too narrow. We have tested no fluoride, whose gap may be several eV too narrow.", "r²SCAN+U can choose the wrong magnetic order, or give one to a crystal that really has none."], "caution": "The crystal's structure or ground state is in some doubt; see the notes after the results.", "structure": {"cell": {"a": 12.4, "b": 3.874, "c": 7.106, "beta": 120.91}, "sites": [["K", "4i", 0.18, 0, 0.7128], ["Fe", "2a", 0, 0, 0], ["Cl", "4i", 0.4507, 0, 0.7152], ["F", "4i", 0.1722, 0, 0.0742]], "relaxed_in": "r²SCAN+U (U = 2.5 eV on Fe)", "starting_structure": "a calculated one from the Alexandria database"}, "values": {"sites": {"K": {"Vzz_1e21_V_per_m2": 1.04, "asymmetry": 0.36, "isotope": "39K", "quadrupole_coupling_size_MHz": 1.51, "highest_NQR_line_MHz": 0.773}, "Fe": {"Vzz_1e21_V_per_m2": 8.65, "asymmetry": 0.09}, "Cl": {"Vzz_1e21_V_per_m2": -3.88, "asymmetry": 0.66, "Vzz_axis": "at 89° to its shortest bond (to Fe)", "isotope": "35Cl", "quadrupole_coupling_size_MHz": 7.67, "highest_NQR_line_MHz": 4.1}, "F": {"Vzz_1e21_V_per_m2": 5.59, "asymmetry": 0.13}}}, "ground_state": {"method": "r²SCAN+U", "program": "dft", "energy_above_hull_meV_per_atom": 0, "magnetic_order": "ferromagnetic", "kind_of_order_is_decided_in_this_method": false}, "notes_on_the_results": {"notes": ["By Löwdin's projections, Cl's p orbital along the axis of Vzz holds 1.94 electrons, and the two across it 1.89 each on average. These counts move charge from anions to cations, so they compare only between sites with like neighbours, and to about 0.03 electron. In our tests an imbalance of under 0.2 electron followed the gradient poorly.", "The remaining notes are on the crystal's structure and ground state.", "The magnetic order is undecided, since the lowest states are too close to rank with confidence.", "The gap depends on the order: in r²SCAN+U and on the same k-points, another state, with opposed spins and no net moment, has a gap that is 0.09 eV wider.", "The electrons with a U may settle in several states, and this is the lowest that a search found in this cell."]}, "run_times": {"this_property": ["r²SCAN+U single point with electric field gradients (7 atoms, 300 k-points, spin-polarised): 15 s on 16 vCPUs (Intel Xeon).", "r²SCAN+U single point (7 atoms, 300 k-points, spin-polarised): 19 s on 16 vCPUs (Intel Xeon).", "Together these used 9.1 vCPU-minutes."]}}